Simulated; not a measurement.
{"formula": "Na2NpN3", "space_group": "C2/m", "property": "spin–orbit splittings at the band edges", "method": {"name": "r²SCAN with spin–orbit coupling", "program": "dft", "known_error": "In our tests on 11 semiconductors with no atom heavier than tellurium, r²SCAN's split-off energies were typically 5% under the measured ones (in Carrier and Wei, arXiv:cond-mat/0403409), while its gaps are usually too narrow, and its spin splittings have had only one test against measurement (Sakano et al., arXiv:1205.3005)."}, "notes": ["The bands, and so the gap, were made self-consistent with spin–orbit coupling, with no atom moved.", "The crystal has an inversion, which with time reversal keeps every level twofold, so no band's spins are split.", "Coordinates of k are in the reciprocal axes of the conventional cell.", "The remaining notes are on the crystal's structure and ground state.", "With spin–orbit coupling a gap in r²SCAN is usually too narrow, so it needn't be nearer the real one than the gap without."], "values": {"r²SCAN_gap_without_the_coupling_eV": 0.86, "r²SCAN_gap_with_the_coupling_eV": 0.59, "valence_top_at": "near k = (0.65, 0, −0.31)", "conduction_bottom_at": "near k = (0.25, 0, −0.44)", "valence_spin_splitting_meV": 0, "valence_spin_splitting_coefficient_α_eV_Å": 0, "conduction_spin_splitting_meV": 0, "conduction_spin_splitting_coefficient_α_eV_Å": 0}, "structure": {"cell": {"a": 6.031, "b": 9.969, "c": 6.012, "beta": 111.77}, "sites": [["Na", "2a", 0, 0, 0], ["Na", "2d", 0, 0.5, 0.5], ["Na", "4g", 0, 0.3427, 0], ["Np", "4h", 0, 0.1684, 0.5], ["N", "4i", 0.1815, 0, 0.6985], ["N", "8j", 0.2582, 0.1968, 0.3099]], "relaxed_in": "r²SCAN", "starting_structure": "a calculated one from the Alexandria database"}, "ground_state": {"method": "r²SCAN", "program": "dft", "energy_above_hull_meV_per_atom": 50, "magnetic_order": "none"}, "notes_on_the_results": {"notes": ["Without the coupling, neither edge is a threefold level that lies clear of the other bands, so no split-off energy is given.", "The remaining notes are on the crystal's structure and ground state.", "At its size, the gap in r²SCAN is typically 20 to 40% too narrow, by our tests, and can be under half the real one."]}, "run_times": {"this_property": ["r²SCAN+SOC single point with band energies (12 atoms, 100 k-points, with a search for the band edges over many further k-points): 1.8 min on 16 vCPUs (AMD EPYC)."]}}